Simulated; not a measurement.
{"formula": "Ca6Sn2NF", "space_group": "Fm-3m", "property": "band gap", "method": {"name": "HSE06, without phonons or spin–orbit coupling, but for the values that name the coupling", "program": "dft"}, "notes": ["The change that spin–orbit coupling makes to the gap is from HSE06 made self-consistent with it.", "In our tests on 16 gaps under 4 eV, HSE06 with the coupling was 0.2 eV narrower than measured on average, and it can be 1 eV narrower in an ionic crystal."], "structure": {"cell": {"a": 9.78}, "sites": [["Ca", "24e", 0.241, 0, 0], ["Sn", "8c", 0.25, 0.25, 0.25], ["N", "4a", 0, 0, 0], ["F", "4b", 0.5, 0.5, 0.5]], "relaxed_in": "r²SCAN", "starting_structure": "a calculated one from the Materials Project"}, "values": {"band_gap_eV": 0.61, "gap_type": "direct", "valence_top_at": "Γ", "conduction_bottom_at": "Γ", "least_direct_gap_eV": 0.61, "band_gap_with_spin_orbit_eV": 0.49, "least_direct_gap_with_spin_orbit_eV": 0.49}, "ground_state": {"method": "r²SCAN", "program": "dft", "energy_above_hull_meV_per_atom": 0, "band_gap_eV": 0.38, "band_gap_with_spin_orbit_eV": 0.27, "magnetic_order": "none"}, "notes_on_the_results": {"notes": ["The coupling changes the ground state's gap, and its direct gaps on average, by so little that the bands are taken not to be inverted by it."], "on_the_method": {"known_error": "In our tests on 27 semiconductors to which it gave under 1 eV, HSE06 missed the measured gap by 0.2 eV on average."}}, "run_times": {"this_property": ["HSE06 single point (10 atoms, 4×4×4 k-mesh): 12 s on 16 vCPUs (AMD EPYC).", "HSE06+SOC single point (10 atoms, 4×4×4 k-mesh): 64 s on 16 vCPUs (AMD EPYC).", "HSE06+SOC single point with band energies (10 atoms, 4×4×4 k-mesh, bands at 2 k-points): 98 s on 32 vCPUs (AMD EPYC).", "Together these used 73 vCPU-minutes."]}}